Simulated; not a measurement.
{"formula": "BiMnF5", "space_group": "C2/c", "property": "relaxed structure and formation energy", "method": {"name": "r²SCAN+U (U = 1.7 eV on Mn)", "program": "dft", "known_error": "On oxides and halides with a U in our tests, it missed measured formation enthalpies by 0.03 eV per atom and volumes by 1% on average. Its competing phases and elements may have used any of our builds. Put on one zero, their energies agreed within 0.13 meV per atom in nine of ten, but about one magnetic run in fifty ended in another state."}, "notes": ["A learned potential took the relaxation's first steps, and DFT finished it. No distortion of lower symmetry was looked for, except any that an order of spins or orbitals brings, so the crystal may be unstable against one.", "The values with spin–orbit coupling rest on a further run, with no atom moved and the spins started along c. All the others leave it out. In our tests on four compounds of Pb, formation energies lay 0.12 eV per atom below measured enthalpies on average without the coupling, and 0.03 below with it.", "The hull is built from a list of measured and predicted phases of these elements, in the same method. Most of those were relaxed by a learned potential and then loosely by DFT, which in a few left the potential's cell as it was.", "The energies of the metals with a U, and of O₂, F₂ and Cl₂, each have a shift that is fitted to measured formation enthalpies.", "In our tests on fluorides of Cr and Co, the method favoured the metal's higher valence by about 0.2 eV per metal atom, which bears on the energy above the hull.", "A label such as F1 counts that element's sites, in the structure's order.", "The formation energy is relative to rhombohedral Bi, Mn's fitted energy and F₂'s fitted energy.", "Our list of phases has no other structure of this formula, so none was compared.", "In our tests on five chlorides and bromides, the gap in r²SCAN with a U was up to 1.5 eV too narrow. We have tested no fluoride, whose gap may be several eV too narrow.", "With spin–orbit coupling a gap in r²SCAN+U is usually too narrow, so it needn't be nearer the real one than the gap without.", "r²SCAN+U can choose the wrong magnetic order, or give one to a crystal that really has none."], "caution": "Some of these results are doubtful; see the notes after them.", "structure": {"cell": {"a": 6.92, "b": 6.984, "c": 7.633, "beta": 95.46}, "sites": [["Bi", "4e", 0, 0.4838, 0.25], ["Mn", "4a", 0, 0, 0], ["F", "4e", 0, 0.8678, 0.25], ["F", "8f", 0.1353, 0.2293, 0.1472], ["F", "8f", 0.1931, 0.4282, 0.505]], "relaxed_in": "r²SCAN+U (U = 1.7 eV on Mn)", "before_relaxation": {"source": "a calculated one from the Alexandria database", "space_group": "C2/c", "cell": {"a": 7.096, "b": 7.077, "c": 7.662, "beta": 95.52}, "sites": [["Bi", "4e", 0, 0.4831, 0.25], ["Mn", "4a", 0, 0, 0], ["F", "4e", 0, 0.8596, 0.25], ["F", "8f", 0.1322, 0.2276, 0.1464], ["F", "8f", 0.1929, 0.4312, 0.5061]]}}, "values": {"formation_energy_eV_per_atom": -2.707, "energy_above_hull_meV_per_atom": 60, "band_gap_eV": 3.2, "gap_is_direct": false, "least_direct_gap_eV": 3.23, "density_g_per_cm3": 6.49, "volume_Å3_per_atom": 13.12, "magnetic_order": "antiferromagnetic", "kind_of_order_is_decided_in_this_method": true, "net_moment_μB_per_formula_unit": 0.0, "formation_energy_with_spin_orbit_eV_per_atom": -2.623, "band_gap_with_spin_orbit_eV": 2.66, "dimensions_of_bonding": 3, "is_polar": false, "nearest_neighbours_Å": {"Mn–F": 2.12, "Bi–F": 2.19}, "neighbours": {"Bi": "7 F at 2.19 to 2.68 Å [2 more F at 3.09 Å]", "Mn": "6 F (4 at 2.12 and 2 at 2.19 Å) [MnF₆ octahedron, angles 79 to 101°]", "F1": "2 Mn at 2.12 Å (128° apart) and 1 Bi at 2.68 Å", "F2": "1 Mn at 2.12 Å and 1 Bi at 2.19 Å (Mn–F–Bi 128°)", "F3": "1 Mn at 2.19 Å and 2 Bi at 2.29 and 2.48 Å"}, "shortest_distances_of_other_pairs_Å": {"Bi–Mn": 3.79, "Mn–Mn": 3.82, "Bi–Bi": 3.82}, "lowest_mixture_of_other_formulas": [{"formula": "BiF3", "space_group": "Pnma", "share_of_atoms": 0.571, "formation_energy_eV_per_atom": -2.628, "structure_is_from": "the Materials Project"}, {"formula": "MnF2", "space_group": "P4_2/mnm", "share_of_atoms": 0.429, "formation_energy_eV_per_atom": -2.953, "structure_is_from": "the Materials Project"}], "energy_above_that_mixture_meV_per_atom": 60}, "notes_on_the_results": {"notes": ["In a separate calculation of its elastic constants at 0 K, a strain lowered the structure's energy, so it came out mechanically unstable. These values are for it undistorted.", "Through its 7 F, Bi shares edges with 2 Bi, and corners with 8 Mn. Through its 6 F, Mn shares corners with 8 Bi and 2 Mn (Mn–F–Mn 128°).", "Occupations of the d shells' natural orbitals, out of 1 for each spin, with U = 1.7 eV on Mn: Mn, majority 1.00 × 3, 0.99 × 2 and minority 0.07, 0.06, 0.02 × 3.", "The band gap is indirect, from the zone-boundary point k = (0.5, 0.5, −0.5) to the zone-boundary point k = (0.5, 0.5, 0). The least direct gap lies at the zone-boundary point k = (0.5, 0.5, 0). Here k is in the reciprocal axes of the conventional cell."]}, "run_times": {"relaxation_and_ground_state": ["The learned potential PET-OMat, first guess at the structure, which DFT may not use (14 atoms): 10 s on 4 vCPUs (AMD EPYC).", "r²SCAN+U single point, 4 runs (14 atoms, spin-polarised): from 13 s (75 k-points, light settings) to 18 s (75 k-points) on 4 vCPUs, summing to 59 s.", "r²SCAN+U single point, 10 runs (spin-polarised): from 8 s (14 atoms, 75 k-points, light settings) to 19 s (14 atoms, 216 k-points) on 16 vCPUs (AMD EPYC), summing to 1.9 min.", "r²SCAN+U relaxation (14 atoms, 75 k-points, spin-polarised, 8 steps): 14 s on 16 vCPUs (AMD EPYC).", "r²SCAN+U single point with band energies, 3 runs (14 atoms, 216 k-points, spin-polarised): from 20 s (bands at 60 k-points) to 35 s (bands at 198 k-points) on 16 vCPUs (AMD EPYC), summing to 80 s.", "r²SCAN+U single point with band energies (14 atoms, 30 k-points, bands at 13 k-points, spin-polarised): 19 s on 4 vCPUs (AMD EPYC).", "r²SCAN+U+SOC single point with band energies, 2 runs (14 atoms, 30 k-points): 48 s (bands at 13 k-points) and 5.6 min (with a search for the band edges over many further k-points) on 16 vCPUs (AMD EPYC).", "Together these used 2.7 vCPU-hours."]}}